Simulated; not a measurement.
{"formula": "RuI3Br", "space_group": "P2_1/m", "property": "band gap", "method": {"name": "HSE06, without phonons or spin–orbit coupling", "program": "dft", "known_error": "In our one test on a magnet of a 4d or 5d metal HSE06's gap was about 2 eV wider than the measured one, and in 44 magnetic insulators of 3d metals it missed by 0.7 eV on average."}, "notes": ["Whether the gap is direct is judged in the zone of the magnetic cell, which is twice as large as the crystal's primitive cell and folds its bands.", "Spin–orbit coupling, which is left out, may narrow this gap.", "In our tests on 207 iodides, it took 0.2 eV off the gap in the median, and up to 0.5.", "HSE06 with spin–orbit coupling isn't set up here for magnets.", "The remaining notes are on the crystal's structure and ground state.", "The magnetic orders were compared without spin–orbit coupling, which is strong on Ru, and can change which is lowest.", "r²SCAN+rVV10 can choose the wrong magnetic order, or give one to a crystal that really has none."], "values": {"band_gap_eV": 0.68, "gap_type": "indirect", "least_direct_gap_eV": 0.93, "band_gap_with_spin_orbit_eV": null}, "structure": {"cell": {"a": 6.153, "b": 7.946, "c": 6.549, "beta": 93.3}, "sites": [["Ru", "2e", 0.0099, 0.25, 0.0105], ["I", "2e", 0.2855, 0.25, 0.3241], ["I", "4f", 0.2221, 0.0002, 0.8272], ["Br", "2e", 0.7411, 0.25, 0.7073]], "relaxed_in": "r²SCAN+rVV10", "starting_structure": "a calculated one from the Alexandria database"}, "ground_state": {"method": "r²SCAN+rVV10", "program": "dft", "energy_above_hull_meV_per_atom": 26, "band_gap_eV": 0.21, "band_gap_with_spin_orbit_eV": 0.0, "magnetic_order": "antiferromagnetic"}, "run_times": {"this_property": ["HSE06 single point with band energies, 3 runs (20 atoms, 12 k-points, spin-polarised): from 68 s (bands at 5 k-points) to 1.9 min (bands at 9 k-points) on 32 vCPUs (Intel Xeon), summing to 4.7 min.", "PBEsol+U single point, 4 runs (20 atoms, 4 k-points, spin-polarised): 17 to 38 s each on 4 vCPUs (Intel Xeon), summing to 94 s.", "PBEsol+U search for the lowest filling of the orbitals (20 atoms, 4 k-points, spin-polarised, light settings): 20 min on 16 vCPUs (Intel Xeon).", "Together these used 7.8 vCPU-hours."]}}